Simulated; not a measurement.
{"formula": "SrAgSb2", "space_group": "P4/nmm", "property": "plasma frequency and Fermi velocity", "method": {"name": "r²SCAN+rVV10", "program": "The DFT code and BoltzTraP2 26.3.1", "known_error": "In our tests on 28 metals, its plasma frequencies missed the measured ones by 13% in the median and were mostly too high, most of all in the magnets Fe and FeSn, at 1.7 and 2.6 times the measured."}, "notes": ["BoltzTraP2 interpolated the bands from 10800 irreducible k-points. The sums over the Fermi surface are at 300 K, without spin–orbit coupling. The plasma frequency is Drude's, unscreened. All electrons are taken to have one mean free path λ, which isn't calculated. Correlations that make electrons heavier are left out."], "caution": "Some of these results are doubtful; see the notes after them.", "values": {"plasma_frequency_eV": 4.0, "rms_fermi_velocity_1e5_m_per_s": 5.33, "resistivity_times_mean_free_path_1e-16_ohm_m2": 18.1, "lowest_plasma_frequency_eV": 2.45, "highest_plasma_frequency_eV": 4.58, "resistivity_times_mean_free_path_along_best_axis_1e-16_ohm_m2": 14.4, "resistivity_times_mean_free_path_along_worst_axis_1e-16_ohm_m2": 37.4}, "structure": {"origin_choice": 2, "cell": {"a": 4.451, "c": 11.157}, "sites": [["Sr", "2c", 0.25, 0.25, 0.2566], ["Ag", "2a", 0.75, 0.25, 0], ["Sb", "2b", 0.75, 0.25, 0.5], ["Sb", "2c", 0.25, 0.25, 0.8456]], "relaxed_in": "r²SCAN+rVV10", "starting_structure": "a calculated one from the Alexandria database"}, "ground_state": {"method": "r²SCAN+rVV10", "program": "dft", "energy_above_hull_meV_per_atom": 72, "magnetic_order": "none"}, "notes_on_the_results": {"notes": ["The plasma frequency is 4.58 eV in the ab plane and 2.45 along c, with a root mean square of 4.00. On their own k-mesh, these sums have 0.59 states per eV and atom at the Fermi level.", "The resistivity times λ is 14.4 × 10⁻¹⁶ Ω m² in the ab plane and 37.4 along c, with a harmonic mean of 18.1.", "These figures aren't quite converged: between the two densest k-meshes that were used, the lowest, the middle and the highest plasma frequency differ by 0.01, 0.26 and 0.26 eV, and their root mean square by 5%."]}, "run_times": {"this_property": ["r²SCAN+rVV10 single point with band energies (8 atoms, 196 k-points, bands at 50 k-points): 19 s on 4 vCPUs (Intel Xeon).", "r²SCAN+rVV10 single point with band energies, 20 runs (8 atoms, 196 k-points): from 7 s (bands at 320 k-points) to 56 s (bands at 1,543 k-points) on 16 vCPUs, summing to 7.4 min.", "BoltzTraP2, band interpolation and Boltzmann transport, 5 runs (8 atoms): from 5 s (6 bands, 50 irreducible k-points) to 18 s (7 bands, 1,518 irreducible k-points) on 4 vCPUs (AMD EPYC), summing to 46 s.", "BoltzTraP2, band interpolation and Boltzmann transport, 2 runs (8 atoms, 7 bands): 83 s (3,927 irreducible k-points) and 9.9 min (10,800 irreducible k-points) on 32 vCPUs (AMD EPYC).", "Together these used 8.1 vCPU-hours."]}}